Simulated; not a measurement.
{"formula": "ScMoMn4", "space_group": "F-43m", "property": "magnetic ground state among collinear orders", "method": {"name": "r²SCAN", "program": "dft", "known_error": "On metals of V to Ni other than oxides and halides in our tests, it told rightly whether a magnet has a net moment or is an antiferromagnet in 82 of 96, made strong magnets' net moments 14% too large on average, and gave moments to 13 of 22 that have no magnetic order. Its competing phases and elements may have used any of our builds. Put on one zero, their energies agreed within 0.13 meV per atom in nine of ten, but about one magnetic run in fifty ended in another state."}, "notes": ["The moments are spins alone, and a site's is that within a sphere whose radius is about 0.4 of its atom's shortest bond.", "Plain r²SCAN's moments in the antiferromagnetic metals that we tested were about right where the measured ones are large, but 1 to 2 μB too high where those are about 2 μB or less. Plain r²SCAN also gives moments, small or large, to many metals that have no magnetic order.", "r²SCAN's large moments on Mn made several metals' volumes over 5% too large in our tests."], "caution": "Some of these results are doubtful; see the notes after them.", "structure": {"cell": {"a": 7.124}, "sites": [["Sc", "4a", 0, 0, 0], ["Mo", "4c", 0.25, 0.25, 0.25], ["Mn", "16e", 0.6248, 0.6248, 0.6248]], "relaxed_in": "r²SCAN", "starting_structure": "a calculated one from the Alexandria database"}, "values": {"magnetic_order": "antiferromagnetic", "kind_of_order_is_decided_in_this_method": true, "net_moment_μB_per_formula_unit": 0.0, "site_moments_μB": {"Mn": [3.19, -3.19]}, "list_of_orders": [{"order": "the ground state's order (spins opposed in 2/3 of the Mn–Mn pairs at 2.52 Å and 1/3 at 4.36 Å)", "energy_meV_per_magnetic_atom": -222}, {"order": "spins opposed in 2/3 of the Mn–Mn pairs at 2.52 Å and 2/3 at 4.36 Å", "energy_meV_per_magnetic_atom": -172}, {"order": "spins opposed in 1/3 of the Mn–Mn pairs at 2.52 Å and 2/3 at 4.36 Å", "energy_meV_per_magnetic_atom": -150}, {"order": "Mn opposed to Mo (spins opposed in none of the Mn–Mn pairs at 2.52 Å, all of the Mn–Mo pairs at 2.95 Å and none of the Mn–Mn pairs at 4.36 Å) (1.9 μB on Mo)", "energy_meV_per_magnetic_atom": 0}]}, "ground_state": {"method": "r²SCAN", "program": "dft", "energy_above_hull_meV_per_atom": 118}, "notes_on_the_results": {"notes": ["By their coarse meshes of k-points, the list's energies can be several meV off.", "Spins are opposed in 2/3 of the Mn–Mn pairs at 2.52 Å.", "This is the lowest state found from 23 collinear starts. The list's distances and energies, per Mn, are from rougher runs with fewer k-points, on one structure close to the final one. With the two compared states relaxed and with the full k-points, this state lies 174 meV per Mn below the state that parallel spins led to. Some spins of a parallel start turned over by themselves, so there is no relaxed parallel state to compare with. The list leaves out further states, from −82 up.", "In its magnetic order, a distortion strains the crystal by up to 1.4% and shifts atoms by up to 0.04 Å, which is averaged out in the structure that is given."]}}